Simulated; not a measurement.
{"formula": "CsK2SbI6", "space_group": "R3", "property": "orbital make-up of the electronic states", "method": {"name": "r²SCAN+rVV10, with Löwdin's projections of the states", "program": "our DFT code", "known_error": "In our tests on 61 crystals, our DFT code and VASP agreed within 0.05 eV on a centre and 1 point on a share nine times in ten, but another choice of orbitals often changes a share by 10 to 60% of itself, and typically moves a centre by 0.1 eV, or by 0.3 for an early metal's d and 0.7 for a metal's p."}, "notes": ["Our DFT code projects the states on free atoms' orbitals, made orthogonal by Löwdin's method, and our own script averages over energy, so counts and shares are approximate.", "A shell's centre is the mean energy of the middle 80% of its filled states, over all its element's atoms, and its marks are the means around their 10% and 90% points. Its count includes its share of the bonds, so a formally empty shell has one too.", "Energies are from the valence-band top, and states are counted down to −17 eV. A shell may have gaps between its marks, so its centre is a mean and needn't be a level. Weight in a distant band can pull a mark far out, and the centre too.", "The shares of the highest filled and the lowest empty state are means over any states that are degenerate with them. Those within 0.3 eV can differ, since a flatter band nearby can outweigh that state.", "The rest of the states lies in shells that aren't named, such as most elements' outer s, or in no orbital, as between the atoms. Most metals' empty p shells aren't projected on, so their neighbours' counts and shares take in part of that weight.", "The empty d shell of Cs isn't projected on, so the other atoms' shares take in part of that weight.", "These states are calculated without spin–orbit coupling, which would split Cs 5p, I 5p and Sb 5p.", "The remaining notes are on the crystal's structure and ground state.", "The gap of a halide in r²SCAN+rVV10 is typically 25 to 35% too narrow, by our tests.", "With spin–orbit coupling a gap in r²SCAN+rVV10 is usually too narrow, so it needn't be nearer the real one than the gap without."], "structure": {"cell": {"a": 8.696, "c": 22.39}, "sites": [["Cs", "3a", 0, 0, 0], ["K", "3a", 0, 0, 0.1967], ["K", "3a", 0, 0, 0.7243], ["Sb", "3a", 0, 0, 0.5236], ["I", "9b", 0.0533, 0.3658, 0.1123], ["I", "9b", 0.081, 0.7056, 0.273]], "relaxed_in": "r²SCAN+rVV10", "starting_structure": "a calculated one from the Alexandria database"}, "values": {"filled_shells": {"Cs 5p": {"electrons_per_atom": 6.0, "centre_eV": -7.44, "lower_mark_eV": -7.5, "upper_mark_eV": -7.4}, "K 3p": {"electrons_per_atom": 6.0, "centre_eV": -12.76, "lower_mark_eV": -12.8, "upper_mark_eV": -12.6}, "Sb 5s": {"electrons_per_atom": 2.0, "centre_eV": -7.76, "lower_mark_eV": -11.7, "upper_mark_eV": -0.5}, "Sb 5p": {"electrons_per_atom": 2.4, "centre_eV": null, "lower_mark_eV": null, "upper_mark_eV": -2.8}, "I 5p": {"electrons_per_atom": 5.5, "centre_eV": -1.05, "lower_mark_eV": -2.6, "upper_mark_eV": -0.3}}, "shares_within_0.3_eV_of_the_valence_band_top_percent": {"I 5p": 83, "Sb 5s": 15, "the rest": 2}, "shares_within_0.3_eV_of_the_conduction_band_bottom_percent": {"Sb 5p": 54, "I 5p": 33, "the rest": 13}, "shares_of_the_highest_filled_state_percent": {"I 5p": 83, "Sb 5s": 15, "the rest": 2}, "shares_of_the_lowest_empty_state_percent": {"Sb 5p": 52, "I 5p": 30, "the rest": 17}}, "ground_state": {"method": "r²SCAN+rVV10", "program": "our DFT code", "energy_above_hull_meV_per_atom": 77, "magnetic_order": "none"}, "notes_on_the_results": {"notes": ["Part of Sb 5p lies far down, among the s bands, which pull its lower mark down to −9.3 eV, and can pull its centre too, which comes out at −3.33 eV, so neither is given as a value.", "The highest energy at which Cs 5p holds most of the states is −7.33 eV, and the next band begins 4.25 eV above that. The highest energy at which K 3p holds most of the states is −12.68 eV, and the next band begins 0.60 eV above that."]}, "run_times": {"this_property": ["Our DFT code, r²SCAN+rVV10 single point with density of states (10 atoms, 4×4×4 k-mesh, 8×8×8 k-mesh for the density of states): 33 s on 16 vCPUs (AMD EPYC)."]}}